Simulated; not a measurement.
{"film": "amorphous In–Ga–Zn oxide (In:Ga:Zn = 5:1:6)", "defect": "an oxygen vacancy", "series": "Oxygen vacancies in amorphous In–Ga–Zn oxide (In:Ga:Zn = 5:1:6), from site to site", "method": "Plane-wave PAW DFT in our DFT code, at the one k-point (¼, ¼, ¼) and at the film's own fixed lattice. r²SCAN found the structures, with the middle of a smooth cutoff at 330 eV in the searches and then at 540 eV. HSE06, DD-PBE0 and HISS are single points at those structures, at 510 eV. DD-PBE0 has 1/ε∞ = 0.256 of exact exchange, by the film's calculated ε∞, and HISS is a double range-separated hybrid. An even number of electrons was relaxed without spin, and then tested for a lower magnetic state in r²SCAN, but in the hybrids only at saddles with a narrow gap. \"HSE06, relaxed\" is no single point, but has each structure converged again in HSE06. At each charge DFT relaxed starting structures about the site, and for a full shell that stayed there a learned potential proposed more. The lowest form at the site was taken, which needn't be the lowest in the cell. Where hops were searched, it then settled, step by step, into any lower minimum that it reaches with its electrons kept, either over less than 0.2 eV or, if that minimum is no hop away, by a way no higher than its lowest hop. Values are for the settled form unless they say otherwise. A vacancy lies at that O site of the perfect film which is left over when all O are matched to those by the least movement, so it can move while trapped electrons stay on some of the same metals. An ionised one often settles at another site, and its main level then includes that move. Annealing, which wasn't done, would let an ionised one find lower sites and the glass close up further about it, and so raise its levels. A formation energy has the Fermi level at the conduction edge, counts O from ½O₂ and H from ½H₂ at rest, and has Kumagai and Oba's correction for a charge's images. A level (q/q′) is the Fermi level at which those charges tie. Levels are counted from the same method's conduction edge in the perfect cell, with its atoms at rest, so a negative one is in the gap and a positive one in the band. That edge is at Γ, from a 2×2×2 mesh. Electrons that spread over more than a quarter of the atoms are the band's, and give no value. Atoms' shares and charges, lengths and harmonic wavenumbers are r²SCAN's. A free energy adds the ideal gas and three modes for each atom that comes or goes, and no other change in the film's vibrations or edges. To see whether the glass itself had relaxed, each full shell's form was undone, with any missing O put back in the best of up to 25 holes. A form one hop away wasn't, and may include such a gain. It's the end of one of the lowest few hops, and others may end lower. In, Ga and Zn count as bonded to O within 2.65, 2.35 and 2.5 Å, and to H within 2.45, 2.2 and 2.25. A bond to O is broken or made if it passes that by 0.15 Å on both sides. Coordinates are in Å from the O, the vacant site, the H or the middle of two H.", "film's_making": "The film is modelled by 7 cubic, periodic and stoichiometric cells of 162 atoms, with no surface and no hydrogen of their own. A learned potential cooled each from a melt, at 10 K/ps from 1,900 to 700 K, at no pressure. 1 more of this film's cells was dropped for beginning to crystallise. r²SCAN relaxed the cells to zero pressure, though a cube keeps a shear stress of about 1 GPa, and aged them: it put a vacancy (neutral, and +2) or a proton at each O, or a hydride beside each metal atom, relaxed, undid that and relaxed again, and kept any form that was over 0.04 eV lower with no O–O or metal–metal bond. A wider search can still find lower ones. A sputtered or ALD film isn't made so, and its structure may differ.", "known_errors": "At 34 sites r²SCAN's search was repeated with twice the effort and another seed. Of their 60 forms, 49 kept their energy within 0.05 eV. Seven came out lower, by up to 0.4 eV (about 30% of r²SCAN's gap), and four higher, by up to 0.75. Forms in five compositions were relaxed again in cells eight times as large, in r²SCAN at the lower cutoff and with no new search. Some bare vacancies then gave their electrons to the band, and fell by 0.4 to 1.5 eV (30% of r²SCAN's gap or more), so the small cell can hold forms that a film wouldn't. They were all three neutral ones whose filled level lay within 0.3 eV of the conduction edge, three of 13 from there to 0.7, and seven of nine at +1 within 0.6, but none of 13 deeper forms. With electrons kept at the defect, 39 levels moved by 0.05 eV (root mean square; 4% of that gap), and 81 formation energies by 0.06, but 20 others, in which more than five atoms move over 0.5 Å, by 0.18 (15%). At the same structures, 16 r²SCAN levels differed in VASP by 0.04 eV, and 40 formation energies by 0.07 (root mean squares; 3 and 5% of the gap). From each method's conduction edge, 29 levels lay on average 0.57 eV higher in r²SCAN than in the RPA with G₀W₀'s edge, and 0.40 higher in HSE06 (19 and 14% of G₀W₀'s gap). DD-PBE0's and HISS's differed from the RPA's by 2 and 5% of it (root mean squares), though their gaps are 17% wider. Where the ionised vacancy barely stays at its site, how far it settles depends on the search. ", "lab_check": "We found no measured thermodynamic level or formation energy of this defect in an amorphous film, so those and their trends with composition are unchecked. In crystalline ZnO, each method makes the vacancy deep, with no stable +1 charge, as is observed. Its filled level's depth there was 32% (1.0 eV) less than its absorption peak's energy in HSE06, which misses our bar of 0.8 eV, and 9 to 11% less in DD-PBE0 and HISS. With no bar set, 53 neutral vacancies' filled levels in amorphous InGaZnO₄ were compared with the mean optical depths of states in two sorts of transistor, which were put down to vacancies only by comparison with DFT. On average HSE06's were 17 and 31% too shallow, DD-PBE0's 36 and 13% too deep, and HISS's within 15%. HSE06's gap of amorphous InGaZnO₄ is 21% under measured ones, and DD-PBE0's and HISS's are 8 to 9% over.", "cell": {"atoms": "In30 Ga6 Zn36 O90", "side_Å": 12.75, "film's_density_g/cm³": 6.14}, "site": "cell 6, site 120 (In2Zn2), an O that was chosen at random, apart from its cell's others", "that_O_in_the_perfect_film": {"its_metals_(and_how_many_O_each_has)": "Zn at 1.99 Å (4 O), In at 2.05 Å (6 O), Zn at 2.12 Å (4 O), In at 2.31 Å (6 O)", "Bader_charge_e": -1.29, "electron's_potential_energy_over_the_mean_at_O_eV": 0.34, "atoms_within_3.5_Å_xyz": "O 0.00 0.00 0.00; Zn 0.32 -0.28 1.95; In -0.19 0.47 -1.98; Zn -2.01 0.29 0.62; In 1.88 -1.29 -0.33; O -1.53 -1.03 2.04; O 0.42 -2.79 -0.25; O 1.94 -1.32 1.83; O 1.94 -0.46 -2.28; O 1.24 2.18 -1.75; Zn -1.04 -2.67 1.09; O -1.86 1.92 -1.60; O -1.64 -1.41 -2.38; O 0.49 1.29 3.00; O -2.41 1.94 1.60"}, "cell's_gap_eV": {"r²SCAN": 1.11, "HSE06": 2.22, "DD-PBE0": 2.97, "HISS": 3.1, "HSE06, relaxed": 2.29}, "calculated_static_permittivity_in_the_correction": 13.6, "charges": [{"charge": "+2", "starting_structures": "26, of which 3 went to another place or bonding", "film's_change": {"furthest_move": "Zn by 0.68 Å", "move_over_0.5_Å": "1 Zn", "bonds_made": "1 Zn–O"}, "atoms_within_3.5_Å_xyz": "Zn 0.29 -0.40 2.08; In -0.22 0.31 -2.15; In 2.10 -1.46 -0.37; O -1.53 -0.93 1.90; O 0.36 -2.62 -0.31; Zn -2.63 0.35 0.93; O 1.92 -1.26 1.73; O 1.17 2.01 -1.74; O 1.83 -0.58 -2.24; O -1.80 1.79 -1.58; Zn -1.09 -2.68 1.08; O -1.59 -1.40 -2.35; O 0.49 1.27 2.93", "formation_energy_eV": {"r²SCAN": 3.2, "HSE06": 3.46, "DD-PBE0": 4.14, "HISS": 4.58, "HSE06, relaxed": 3.52}, "of_which_the_images'_correction_in_r²SCAN_eV": 0.45, "a_lower_form_one_hop_away": {"hop": "the vacancy moves", "barrier_in_r²SCAN_eV": 0.73, "formation_energy_eV": {"r²SCAN": 3.05, "HSE06": 3.16, "DD-PBE0": 3.83, "HISS": 4.11, "HSE06, relaxed": 3.21}}}, {"charge": "+1", "starting_structures": "3", "trapped_electrons": {"of_the_highest_filled_level": "In with 5 O has 20% (and gains 0.34 e), In with 5 O has 6% (and gains 0.14 e), Zn with 3 O has 5% (and gains 0.09 e)", "closest_of_those_metals": "In–Zn at 3.13 Å, against 2.95 in the perfect film"}, "film's_change": {"furthest_move": "Zn by 0.62 Å", "move_over_0.5_Å": "1 Zn"}, "trapped_electrons'_Kohn–Sham_level_eV": {"r²SCAN": -0.19, "HSE06": -0.58, "DD-PBE0": -1.24, "HISS": -0.96, "HSE06, relaxed": -0.79}, "formation_energy_eV": {"r²SCAN": 3.26, "HSE06": 3.29, "DD-PBE0": 3.66, "HISS": 4.11, "HSE06, relaxed": 3.32}, "of_which_the_images'_correction_in_r²SCAN_eV": 0.13}, {"charge": "0", "starting_structures": "39", "trapped_electrons": {"of_the_highest_filled_level": "In with 4 O has 22% (and gains 0.75 e), Zn with 3 O has 10% (and gains 0.21 e)", "closest_of_those_metals": "In–Zn at 3.31 Å, against 4.03 in the perfect film"}, "film's_change": {"furthest_move": "Zn by 0.56 Å", "move_over_0.5_Å": "1 Zn", "bonds_broken": "1 In–O"}, "atoms_within_3.5_Å_xyz": "In -0.12 0.65 -1.54; Zn 0.30 -0.15 1.65; In 1.95 -1.31 -0.44; O -1.51 -0.94 1.91; Zn -2.53 0.33 0.85; O 0.42 -2.74 -0.26; O 1.91 -1.25 1.74; Zn -1.06 -2.66 1.07; O 1.36 2.29 -1.54; O -1.86 1.99 -1.52; O 2.13 -0.40 -2.31; O 0.46 1.25 2.94; O -1.74 -1.55 -2.34", "trapped_electrons'_Kohn–Sham_level_eV": {"r²SCAN": -0.45, "HSE06": -0.98, "DD-PBE0": -1.67, "HISS": -1.43, "HSE06, relaxed": -1.15}, "formation_energy_eV": {"r²SCAN": 3.31, "HSE06": 2.99, "DD-PBE0": 3.02, "HISS": 3.41, "HSE06, relaxed": 2.98}}], "level_(+2/0)_from_the_conduction_edge_eV": {"r²SCAN": 0.05, "HSE06": -0.23, "DD-PBE0": -0.56, "HISS": -0.58, "HSE06, relaxed": -0.27}, "that_level_with_the_lower_forms_one_hop_away_eV": {"r²SCAN": 0.13, "HSE06": -0.08, "DD-PBE0": -0.4, "HISS": -0.35, "HSE06, relaxed": -0.12}, "stable_charge_at_the_conduction_edge,_before_any_hop": {"r²SCAN": "+2", "HSE06": "0", "DD-PBE0": "0", "HISS": "0", "HSE06, relaxed": "0"}, "those_methods_agree_on_it": false, "levels_with_every_charge_at_the_chosen_site_eV": {"(+2/+1)": {"r²SCAN": 0.06, "HSE06": -0.16, "DD-PBE0": -0.48, "HISS": -0.47, "HSE06, relaxed": -0.19}, "(+1/0)": {"r²SCAN": 0.05, "HSE06": -0.3, "DD-PBE0": -0.63, "HISS": -0.7, "HSE06, relaxed": -0.34}}, "correlation_energy_U_there,_the_second_electron's_level_less_the_first's_eV": {"r²SCAN": -0.01, "HSE06": -0.14, "DD-PBE0": -0.16, "HISS": -0.23, "HSE06, relaxed": -0.15}, "notes": ["At charge +1, in r²SCAN and HSE06, the highest filled level lies over the conduction edge or within 0.6 eV of it, so in a larger cell the band may take its electrons."], "note_on_the_runs": "A run of rough relaxations has up to four, with the time of all and the steps of the longest.", "run_times": ["rough r²SCAN relaxations of a search, in our DFT code, 23 runs (161 to 162 atoms): 48 to 664 s each on 8 vCPUs (AMD EPYC).", "relaxations with a learned potential, and not DFT, 2 runs (161 atoms): 6 to 7 s each on one shared H100.", "r²SCAN relaxation and single point, in our DFT code, 4 runs (161 to 162 atoms): 187 to 307 s each on 8 vCPUs (AMD EPYC).", "single points in HSE06, DD-PBE0, HISS, with the search for lower states, in our DFT code, 4 runs (161 to 162 atoms): 36 to 69 s each on one H200.", "HSE06 relaxation and single point, in our DFT code, 4 runs (161 to 162 atoms): 23 to 40 s each on one H200.", "the molecule O₂ in each method, in our DFT code (2 atoms): 66 s on one H200.", "r²SCAN force constants by finite differences, in our DFT code (162 atoms): 281 s on 8 vCPUs (AMD EPYC).", "single points in r²SCAN, HSE06, DD-PBE0, HISS, with the search for lower states, in our DFT code (162 atoms): 116 s on one H200.", "single points in HSE06, with the search for lower states, in our DFT code (162 atoms): 39 s on one H200."]}